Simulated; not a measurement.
{"formula": "C6H16AuBF4N4", "space_group": "C2/c", "property": "band gap", "method": {"name": "HSE06, without phonons or spin–orbit coupling, but for the values that name the coupling", "program": "dft", "known_error": ""}, "notes": ["The change that spin–orbit coupling makes to the gap is from HSE06 made self-consistent with it.", "Coordinates of k are in the reciprocal axes of the conventional cell."], "structure": {"cell": {"a": 11.79, "b": 14.308, "c": 6.654, "beta": 94.48}, "sites": [["N", "8f", 0.221, 0.0701, 0.1803], ["N", "8f", 0.2303, 0.9117, 0.1905], ["H", "8f", 0.0966, 0.1625, 0.0511], ["H", "8f", 0.0997, 0.4479, 0.2232], ["H", "8f", 0.12, 0.3385, 0.3437], ["H", "8f", 0.122, 0.1704, 0.3176], ["H", "8f", 0.134, 0.4418, 0.4877], ["H", "8f", 0.188, 0.1494, 0.6974], ["H", "8f", 0.1962, 0.4268, 0.8513], ["H", "8f", 0.2245, 0.2139, 0.1591], ["Au", "4e", 0, 0.9856, 0.25], ["B", "4e", 0, 0.6949, 0.25], ["C", "8f", 0.1495, 0.4103, 0.3427], ["C", "8f", 0.162, 0.1592, 0.1769], ["C", "8f", 0.1682, 0.011, 0.7006], ["F", "8f", 0.0571, 0.3617, 0.8974], ["F", "8f", 0.0792, 0.2489, 0.6596]], "relaxed_in": "r²SCAN+rVV10", "starting_structure": "a measured one from the Crystallography Open Database"}, "values": {"band_gap_eV": 2.87, "gap_type": "direct", "valence_top_at": "zone-boundary point k = (0.5, 0.5, 0)", "conduction_bottom_at": "zone-boundary point k = (0.5, 0.5, 0)", "least_direct_gap_eV": 2.87, "band_gap_with_spin_orbit_eV": 2.73, "least_direct_gap_with_spin_orbit_eV": 2.73}, "ground_state": {"method": "r²SCAN+rVV10", "program": "dft", "energy_above_hull_meV_per_atom": 152, "band_gap_eV": 2.24, "band_gap_with_spin_orbit_eV": 2.11, "magnetic_order": "none"}, "notes_on_the_results": {"notes": ["The remaining notes are on the crystal's structure and ground state.", "Its volume ends 6% smaller than in the measured structure from which it began. The calculation leaves out thermal and zero-point expansion."]}, "run_times": {"this_property": ["HSE06 single point with band energies (64 atoms, 16 k-points, bands at 2 k-points): 42 s on 32 vCPUs (Intel Xeon).", "HSE06 single point with band energies (64 atoms, 8 k-points, bands at 1 k-point): 22 s on 16 vCPUs (Intel Xeon).", "HSE06+SOC single point with band energies (64 atoms, 8 k-points, bands at 1 k-point): 1.9 min on 32 vCPUs (Intel Xeon).", "Together these used 90 vCPU-minutes."]}}